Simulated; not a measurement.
{"formula": "RbMgSbS3", "space_group": "P2_1/m", "property": "effective masses", "method": {"name": "r²SCAN+rVV10 without spin–orbit coupling or phonons, as the bare bands' conductivity masses, averaged over each edge's carriers at 300 K", "program": "The DFT code and BoltzTraP2 26.3.1", "known_error": "In our tests against HSE06 with spin–orbit coupling, r²SCAN's mean masses were 8% off for the electrons of 12 semiconductors and 13% off for the holes of nine, which were mostly too light."}, "notes": ["A carrier's mass is the harmonic mean over directions.", "The distance to the next band is the least at one k-point, among the states within 0.1 eV of the edge.", "Spin–orbit coupling on its heavy atoms can change the masses markedly.", "Coordinates of k are in the reciprocal axes of the conventional cell.", "The remaining notes are on the crystal's structure and ground state.", "The gap in r²SCAN+rVV10 is typically 20 to 30% too narrow, by our tests."], "structure": {"cell": {"a": 9.208, "b": 4.039, "c": 9.681, "beta": 102.3}, "sites": [["Rb", "2e", 0.1678, 0.25, 0.2091], ["Mg", "2e", 0.1016, 0.25, 0.5971], ["Sb", "2e", 0.644, 0.25, 0.1386], ["S", "2e", 0.1575, 0.25, 0.8578], ["S", "2e", 0.5799, 0.25, 0.8812], ["S", "2e", 0.8273, 0.25, 0.5097]], "relaxed_in": "r²SCAN+rVV10", "starting_structure": "a calculated one from the Alexandria database"}, "values": {"electron_mass_mₑ": 0.53, "electron_masses_by_direction_mₑ": {"along b": 0.19, "at 4° from a": 2.5, "at 4° from the normal to the ab plane": 29}, "electron_density_of_states_mass_mₑ": 1.4, "effective_density_of_conduction_states_at_300_K_per_cm3": 4.2e+19, "conduction_bottom_at": "zone-boundary point k = (0.5, 0, 0)", "distance_to_the_next_conduction_band_eV": 0.62, "hole_mass_mₑ": 2.1, "hole_masses_by_direction_mₑ": {"along b": 0.96, "at 3° from [101]": 3.2, "along [10−1]": 20}, "hole_density_of_states_mass_mₑ": 6.7, "effective_density_of_valence_states_at_300_K_per_cm3": 4.4e+20, "valence_top_at": "near k = (0, 0.2, 0)", "distance_to_the_next_valence_band_eV": 0.0}, "ground_state": {"method": "r²SCAN+rVV10", "program": "dft", "energy_above_hull_meV_per_atom": 84, "magnetic_order": "none"}, "run_times": {"this_property": ["r²SCAN+rVV10 single point with band energies, 6 runs (12 atoms, 24 k-points): from 7 s (bands at 48 k-points) to 19 s (bands at 258 k-points) on 16 vCPUs (Intel Xeon), summing to 78 s.", "r²SCAN+rVV10 single point with band energies (12 atoms, 24 k-points, bands at 1 k-point): 9 s on 4 vCPUs (Intel Xeon).", "BoltzTraP2, band interpolation and Boltzmann transport (12 atoms, 3 bands, 795 irreducible k-points): 21 s on 4 vCPUs (AMD EPYC).", "Together these used 23 vCPU-minutes."]}}